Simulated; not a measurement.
{"material": "amorphous SiO₂/largely crystalline HfO₂ with an oxide layer of 75% Gd and 25% In", "family": "dipole layers between amorphous silica and largely crystalline hafnia", "design": {"dopant": "Gd", "codopant": "In", "share": 25}, "added_cations_1e14_per_cm2": {"Gd": 5.44, "In": 1.81}, "method": "Learned potentials made this structure. NEP89 quenched the two films, and PET-MAD relaxed them, and then, with every mass set to 25 u, melted the middle of the stack at 5000 K, held it at 3200 K for 4.5 ps, cooled it to 1400 K in 9 ps and then to 100 K, and relaxed it. r²SCAN in VASP at 420 eV (PAW, Γ point, dipole correction) then relaxed it for up to 12 steps, towards 0.12 eV/Å. Atoms tagged 0 stayed where the potentials put them, and those tagged 2 moved as one body. A threshold shift is the vacuum step of a blank, which is the same stack with a layer of HfO₂, less this stack's. The learned potential is poor for open 4f shells, so it melted Y in place of Gd, and only the DFT relaxation tells the two apart. There Gd is trivalent, with its 4f electrons held in the core, so their levels are left out of the gap. Our DFT code has no PAW file of Eu, Gd or Yb with 4f in the core, so VASP calculated these cells. The undoped ones are our DFT code's.", "check_against_measurements": "This method missed its check: for six elements, differences between mean shifts were 0.32 V off, where 0.25 was allowed and predicting no change gives 0.44. That supports a large change's direction, and not its size. The other quantities are unchecked. Measured with Gd alone, in other stacks: about −0.35 V from a cap of unknown dose, though +0.11 V without the gate's silicon overlayer (Caraveo-Frescas et al., Applied Physics Letters, 2012). No measured shift was compared for In.", "limits": "There is no silicon channel, gate metal or fixed charge, and the layer was put at the interface by hand. The potentials have no explicit long-range electrostatics. PET-MAD's energies favour large dipoles more than r²SCAN's do, so it probably exaggerates differences between layers. The slab's free faces can set its gap. The melt's height is fixed by an assumed volume for each oxide, which the added thickness mostly repeats.", "note": "This is one small glass. Its step scatters from glass to glass by 0.6 to 1.2 V, depending on the layer, so only the mean of many is a prediction. A state's shares are of its weight inside VASP's PAW spheres, and another division would give other shares.", "zero_of_the_shifts": "The blank only adds HfO₂ to HfO₂, which should shift nothing, yet its vacuum step lies 0.26 ± 0.05 V from that of the stack with no layer, for an unknown cause. So the zero of these shifts is unsure by about that much, and those from the blank were mostly more negative than the measured ones.", "threshold_shift_of_all_cells_V": {"mean": -0.324, "standard_error": 0.075, "cells": 127, "mean_from_the_stack_with_no_layer": -0.064}, "r2SCAN": {"vacuum_step_hafnia_less_silica_eV": -3.192, "slab_gap_eV": 2.78, "highest_filled_state_shares": {"Si": 0.01, "O": 0.95, "Hf": 0.0, "Gd": 0.05, "In": 0.0}, "lowest_empty_state_shares": {"Si": 0.0, "O": 0.31, "Hf": 0.25, "Gd": 0.03, "In": 0.41}, "threshold_shift_V": 1.666, "largest_force_left_eV_per_angstrom": 0.25, "dopants": {"Gd": {"effective_coordination_number": 4.86, "oxygen_bond_angstrom": 2.258, "share_of_its_oxygens_on_Si": 0.69, "share_of_its_oxygens_on_Hf": 0.42}, "In": {"effective_coordination_number": 5.19, "oxygen_bond_angstrom": 2.172, "share_of_its_oxygens_on_Si": 0.11, "share_of_its_oxygens_on_Hf": 0.78}}, "Si_O_Si_bridges": 39, "oxygens_on_one_Si": 18, "O_O_bonds": 0}, "structure_from_the_learned_potentials": {"cell_angstrom": [10.5, 10.5, 29.0], "elements": "Si Si O O Si O Si O Si Si O O O O O O Si O O Si O O Si O O O O O Si O O O O Si O O Si Si O O Si O Si Si O O Si Si O O O O O O Si O O O O O O O Si O O Si O Si Si O O Si O O O Hf Hf O Hf Hf O Hf Hf O O O O O O Hf O O O O O O O O O Hf Hf O O O Hf Hf O O O Hf O O O O Hf O Hf O O Hf Hf O Hf Hf Hf Hf O O O O O Hf O Hf O O O O O Hf O O O Hf O O O Gd In O In Gd O Gd O O O O Gd Gd O O O Gd", "tags": "10101111000111100010000110110000000110011110001110101001110001100001000111221222111212212211122122212112111212222121112212112121112222112121112211111111111111111111", "positions_angstrom": [[1.064, 5.77, 13.454], [3.743, 7.962, 6.115], [6.656, 8.964, 12.7], [6.683, 7.696, 8.01], [9.783, 4.922, 10.872], [1.27, 7.888, 9.406], [5.343, 9.465, 12.001], [2.694, 5.608, 9.159], [7.82, 4.75, 7.168], [2.595, 2.684, 7.445], [5.491, 1.182, 6.282], [1.292, 10.174, 12.988], [1.804, 4.533, 14.117], [3.869, 8.143, 14.473], [5.702, 9.888, 10.458], [7.615, 5.301, 8.687], [2.109, 6.927, 8.425], [10.08, 1.79, 8.281], [6.353, 6.622, 10.498], [6.416, 6.373, 8.895], [4.412, 10.348, 8.244], [3.906, 3.559, 7.764], [4.159, 0.345, 6.707], [8.778, 3.357, 14.42], [4.233, 8.243, 11.94], [9.396, 4.462, 7.005], [0.188, 5.428, 12.158], [4.372, 1.523, 10.525], [6.806, 7.455, 6.399], [1.114, 6.364, 7.293], [6.284, 1.548, 8.778], [2.072, 2.208, 8.881], [2.573, 7.153, 5.263], [4.028, 4.717, 8.885], [5.128, 5.672, 8.232], [0.283, 6.683, 14.605], [10.132, 7.738, 9.491], [6.64, 1.864, 7.213], [7.368, 5.939, 6.143], [2.571, 1.891, 12.398], [6.475, 2.216, 17.525], [10.456, 3.583, 10.187], [9.628, 2.002, 14.314], [9.496, 8.738, 6.47], [3.752, 9.564, 5.815], [1.523, 3.654, 6.771], [1.146, 1.09, 12.267], [0.552, 2.201, 9.532], [4.622, 4.213, 10.278], [0.493, 5.216, 5.075], [8.266, 4.857, 11.449], [6.892, 3.44, 6.936], [7.85, 8.979, 16.422], [9.544, 8.254, 8.032], [1.056, 6.641, 5.701], [9.902, 6.13, 9.773], [9.439, 8.498, 10.702], [0.657, 1.093, 10.712], [3.296, 7.754, 7.68], [2.926, 1.389, 6.554], [8.011, 1.134, 6.815], [0.086, 2.041, 13.044], [4.147, 1.703, 12.121], [10.473, 7.84, 5.518], [5.292, 7.533, 5.783], [9.605, 1.288, 6.787], [10.063, 10.273, 6.405], [5.186, 0.572, 9.491], [0.107, 3.94, 6.067], [7.954, 8.522, 5.928], [10.096, 2.412, 5.679], [3.852, 7.193, 13.107], [0.755, 5.619, 20.289], [10.287, 9.031, 15.763], [1.985, 4.011, 22.108], [8.705, 0.51, 23.49], [4.441, 0.424, 19.673], [4.703, 7.516, 21.914], [3.458, 0.512, 23.499], [6.119, 2.262, 22.389], [8.556, 10.276, 18.603], [9.207, 0.098, 16.394], [9.874, 0.579, 19.736], [9.956, 4.014, 21.903], [2.566, 3.73, 18.236], [9.955, 0.513, 21.907], [4.754, 2.265, 23.866], [8.822, 5.428, 19.669], [4.704, 0.516, 21.911], [0.872, 5.762, 22.389], [2.432, 9.51, 16.32], [0.723, 7.371, 18.143], [6.1, 0.988, 18.592], [9.953, 7.513, 21.904], [1.984, 7.514, 22.109], [5.825, 9.228, 20.099], [10.002, 2.265, 23.863], [7.562, 9.263, 23.913], [7.562, 5.758, 23.918], [8.977, 7.39, 15.551], [6.119, 9.262, 22.391], [8.169, 7.707, 19.004], [3.423, 5.688, 19.82], [2.312, 2.262, 23.925], [1.941, 9.283, 18.268], [9.99, 7.266, 19.728], [4.344, 2.336, 20.154], [2.313, 9.263, 23.924], [3.603, 5.674, 16.249], [3.457, 7.512, 23.501], [7.234, 0.512, 22.098], [4.704, 4.02, 21.914], [1.984, 0.512, 22.111], [3.225, 9.275, 19.905], [0.871, 2.262, 22.393], [3.253, 7.664, 18.105], [6.889, 9.195, 18.218], [6.019, 5.978, 20.282], [10.003, 9.258, 23.864], [8.708, 7.508, 23.49], [10.06, 3.869, 19.775], [7.561, 2.26, 23.912], [4.503, 7.418, 19.787], [7.164, 5.789, 18.621], [0.87, 9.261, 22.392], [1.536, 2.198, 17.26], [7.234, 4.012, 22.099], [2.711, 2.214, 15.717], [8.814, 0.616, 14.517], [8.087, 7.01, 13.972], [7.231, 7.51, 22.106], [3.457, 4.012, 23.5], [10.003, 5.759, 23.861], [8.707, 4.009, 23.488], [8.309, 5.918, 16.806], [0.404, 9.209, 20.117], [4.754, 5.763, 23.875], [6.847, 3.789, 17.993], [2.311, 5.763, 23.92], [3.044, 3.753, 20.186], [8.917, 2.283, 19.909], [1.145, 2.481, 20.271], [4.756, 9.265, 23.87], [6.117, 5.76, 22.397], [4.676, 5.805, 13.241], [0.066, 3.706, 17.821], [5.805, 7.24, 18.064], [1.502, 8.702, 14.442], [2.241, 5.811, 17.873], [10.442, 1.929, 15.836], [4.464, 7.607, 16.366], [3.721, 4.009, 14.699], [5.224, 9.508, 17.021], [6.021, 4.642, 11.722], [3.038, 0.768, 18.169], [4.882, 2.939, 12.893], [0.452, 0.49, 17.979], [4.655, 0.268, 12.809], [7.952, 7.517, 11.86], [4.111, 0.493, 15.9], [5.34, 2.258, 16.381], [7.918, 1.76, 16.914], [2.215, 6.917, 12.997], [8.809, 3.767, 16.458]]}, "structure_after_r2SCAN": {"cell_angstrom": [10.5, 10.5, 29.0], "elements": "Si Si O O Si O Si O Si Si O O O O O O Si O O Si O O Si O O O O O Si O O O O Si O O Si Si O O Si O Si Si O O Si Si O O O O O O Si O O O O O O O Si O O Si O Si Si O O Si O O O Hf Hf O Hf Hf O Hf Hf O O O O O O Hf O O O O O O O O O Hf Hf O O O Hf Hf O O O Hf O O O O Hf O Hf O O Hf Hf O Hf Hf Hf Hf O O O O O Hf O Hf O O O O O Hf O O O Hf O O O Gd In O In Gd O Gd O O O O Gd Gd O O O Gd", "tags": "10101111000111100010000110110000000110011110001110101001110001100001000111221222111212212211122122212112111212222121112212112121112222112121112211111111111111111111", "positions_angstrom": [[1.11, 5.563, 13.46], [3.743, 7.962, 6.115], [6.551, 8.814, 12.705], [6.683, 7.696, 8.01], [9.807, 4.906, 10.855], [1.291, 7.904, 9.41], [5.301, 9.338, 11.916], [2.697, 5.612, 9.17], [7.82, 4.75, 7.168], [2.595, 2.684, 7.445], [5.491, 1.182, 6.282], [1.336, 10.164, 12.872], [1.795, 4.293, 14.115], [3.889, 8.146, 14.256], [5.754, 9.858, 10.438], [7.615, 5.301, 8.687], [2.109, 6.927, 8.425], [10.08, 1.79, 8.281], [6.334, 6.607, 10.492], [6.416, 6.373, 8.895], [4.412, 10.348, 8.244], [3.906, 3.559, 7.764], [4.159, 0.345, 6.707], [8.59, 3.194, 14.128], [4.165, 8.143, 11.765], [9.396, 4.462, 7.005], [0.212, 5.304, 12.17], [4.37, 1.449, 10.483], [6.806, 7.455, 6.399], [1.114, 6.364, 7.293], [6.284, 1.548, 8.778], [2.072, 2.208, 8.881], [2.573, 7.153, 5.263], [4.028, 4.717, 8.885], [5.128, 5.672, 8.232], [0.368, 6.46, 14.651], [10.157, 7.82, 9.492], [6.64, 1.864, 7.213], [7.368, 5.939, 6.143], [2.593, 1.872, 12.34], [6.366, 2.055, 17.153], [10.485, 3.604, 10.127], [9.536, 1.899, 14.047], [9.496, 8.738, 6.47], [3.752, 9.564, 5.815], [1.523, 3.654, 6.771], [1.171, 1.075, 12.151], [0.558, 2.208, 9.494], [4.613, 4.176, 10.273], [0.493, 5.216, 5.075], [8.292, 4.8, 11.402], [6.892, 3.44, 6.936], [7.787, 8.87, 16.136], [9.544, 8.254, 8.032], [1.056, 6.641, 5.701], [9.852, 6.236, 9.89], [9.508, 8.66, 10.681], [0.671, 1.049, 10.619], [3.296, 7.754, 7.68], [2.926, 1.389, 6.554], [8.011, 1.134, 6.815], [0.082, 2.027, 12.87], [4.155, 1.629, 12.053], [10.473, 7.84, 5.518], [5.292, 7.533, 5.783], [9.605, 1.288, 6.787], [10.063, 10.273, 6.405], [5.22, 0.534, 9.46], [0.107, 3.94, 6.067], [7.954, 8.522, 5.928], [10.096, 2.412, 5.679], [3.876, 7.081, 12.959], [0.652, 5.532, 19.916], [10.256, 8.951, 15.546], [1.895, 3.881, 21.709], [8.614, 0.38, 23.091], [4.37, 0.277, 19.307], [4.613, 7.385, 21.515], [3.368, 0.382, 23.1], [6.028, 2.131, 21.99], [8.432, 10.125, 18.327], [9.119, -0.017, 16.094], [9.781, 0.446, 19.355], [9.865, 3.884, 21.505], [2.63, 3.5, 17.843], [9.864, 0.383, 21.508], [4.664, 2.135, 23.467], [8.725, 5.271, 19.268], [4.613, 0.386, 21.513], [0.781, 5.632, 21.99], [2.405, 9.441, 16.048], [0.455, 7.18, 17.705], [6.009, 0.854, 18.24], [9.862, 7.383, 21.506], [1.894, 7.384, 21.71], [5.753, 9.093, 19.765], [9.912, 2.134, 23.465], [7.472, 9.133, 23.514], [7.471, 5.628, 23.52], [9.039, 7.274, 15.44], [6.028, 9.132, 21.992], [8.026, 7.554, 18.667], [3.309, 5.518, 19.477], [2.221, 2.132, 23.526], [1.87, 9.193, 17.976], [9.852, 7.13, 19.336], [4.362, 2.191, 19.803], [2.222, 9.132, 23.525], [3.547, 5.525, 16.031], [3.366, 7.382, 23.102], [7.143, 0.382, 21.699], [4.614, 3.889, 21.515], [1.893, 0.382, 21.712], [3.19, 9.081, 19.573], [0.781, 2.132, 21.994], [3.014, 7.468, 17.807], [6.775, 9.058, 17.892], [5.904, 5.819, 19.931], [9.913, 9.128, 23.465], [8.617, 7.378, 23.092], [10.035, 3.781, 19.388], [7.47, 2.129, 23.514], [4.355, 7.255, 19.43], [7.039, 5.632, 18.268], [0.78, 9.131, 21.994], [1.52, 2.0, 16.93], [7.144, 3.882, 21.7], [2.694, 1.877, 15.428], [8.789, 0.471, 14.205], [8.314, 6.966, 13.786], [7.14, 7.38, 21.707], [3.366, 3.882, 23.101], [9.912, 5.629, 23.462], [8.616, 3.879, 23.09], [8.144, 5.787, 16.52], [0.351, 9.071, 19.731], [4.663, 5.633, 23.477], [6.691, 3.638, 17.625], [2.22, 5.632, 23.521], [3.03, 3.58, 19.79], [8.907, 2.192, 19.407], [1.093, 2.399, 19.899], [4.665, 9.134, 23.471], [6.026, 5.63, 21.998], [4.755, 5.747, 13.179], [0.164, 3.755, 17.456], [5.677, 7.107, 17.761], [1.462, 8.572, 14.215], [1.987, 5.585, 17.487], [10.335, 1.858, 15.574], [4.328, 7.456, 16.135], [3.792, 3.775, 14.632], [5.08, 9.406, 16.774], [6.09, 4.57, 11.681], [2.786, 0.621, 18.066], [4.957, 2.796, 12.842], [0.302, 0.372, 17.612], [4.598, 0.154, 12.766], [8.011, 7.521, 11.715], [4.168, 0.193, 15.198], [5.258, 2.059, 15.974], [7.83, 1.616, 16.58], [2.262, 6.694, 12.953], [8.743, 3.663, 16.166]]}, "run_times": ["melt and quench of 2 cells with the learned potential PET-MAD, 64 runs (164 atoms): 2,525 to 8,018 s each on 4 vCPUs (AMD EPYC, Intel Xeon).", "r²SCAN relaxation in VASP, 128 runs (164 atoms): 1,011 to 12,956 s each on 16 vCPUs (AMD EPYC, Intel Xeon).", "HSE06 single point in VASP, 4 runs (164 atoms): 1,352 to 2,880 s each on 16 vCPUs (AMD EPYC)."]}